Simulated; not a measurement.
{"formula": "Mg6ZrO8", "space_group": "Fm-3m", "property": "point defect", "of": {"defect": "Dy on Zr's site"}, "method": {"name": "HSE06 supercell at one k-point, with the atoms held where r²SCAN left them after a search in PBEsol, and corrected for its size, with the 4f electrons of Dy held in the core, as many as Dy³⁺ has", "program": "VASP 6.6.1, with our DFT code for the band gap and the permittivities, and pydefect 0.10.1 for the correction", "known_error": "This sort of defect wasn't checked systematically, but donors' levels deeper than 0.1 eV were 0.3 eV from measured ones on average, and anion vacancies' 0.5 eV; any level at which the 4f shell of Dy gains or loses an electron is missing, and so is any charge that needs one; it binds localised holes less deeply than our study in r²SCAN, by up to 2 eV in the widest gaps."}, "notes": ["Only the nearest neighbours are listed, so longer bonds may be left out.", "The remaining notes are on the crystal's structure and ground state.", "The gap in r²SCAN is typically 20 to 30% too narrow, by our tests."], "caution": "Some of these results are doubtful; see the notes after them.", "values": {"host_band_gap_eV": 6.21, "stable_charges": [0, -1], "further_charges_may_be_stable": true, "transition_levels": [{"charges": "0/-1", "above_valence_band_eV": 1.1, "below_conduction_band_eV": 5.12}]}, "structure": {"cell": {"a": 8.577}, "sites": [["Mg", "24d", 0, 0.25, 0.25], ["Zr", "4a", 0, 0, 0], ["O", "8c", 0.25, 0.25, 0.25], ["O", "24e", 0.2404, 0, 0]], "relaxed_in": "r²SCAN", "starting_structure": "a guess, made by putting other elements into a structure that a learned potential had relaxed, and scaling its cell"}, "ground_state": {"method": "r²SCAN", "program": "our DFT code", "energy_above_hull_meV_per_atom": 139, "magnetic_order": "none"}, "notes_on_the_results": {"notes": ["The perfect crystal gains by a distortion that a defect or a carrier set off in another calculation, so it is probably unstable at 0 K, and these numbers are for the undistorted form.", "Charges from +3 to −1 were calculated, in a supercell of 90 atoms whose images lie 10.5 Å apart. There, at one mean-value k-point, away from Γ, VASP relaxed 15 defect structures with PBEsol, and then, with r²SCAN, the best at each charge that the defect held. A relaxation stops, often at its first step in the second functional, once it is predicted to gain under 4 meV more in the first or 8 meV in the second, and that gain is counted. One that runs out of steps may have up to 50 meV left. The size correction (after Kumagai and Oba) uses a static permittivity of 12.2.", "VASP then ran HSE06 on three of the defect's structures and on the perfect cell, with the atoms held. Those are the states that were stable in r²SCAN or might become so, and the hybrid hasn't tested any other charge. The valence-band top is the perfect cell's highest level, moved by r²SCAN's step from its k-point to the true top, and the gap of 6.2 eV is HSE06's by our DFT code.", "As the Fermi level rises through the gap, the defect's charge goes from 0 to −1. (0/−1) lies 1.10 eV above the valence-band top and 5.12 eV below the conduction-band bottom. No positive state was found to be stable in the gap (but no starting structure put a second hole into the first one's distortion).", "Counting from the valence-band top, the study from r²SCAN's energies, in the same gap, has (0/−1) at 1.78 eV. That study's energy at a charge of 0 isn't plain r²SCAN's, whose self-interaction tends to spread a carrier. The trapped hole's energy is taken from its orbital, as calculated in the same structure without that carrier.", "At a charge of −1, it has 6 O at 2.17 Å, where Zr had 6 O at 2.06 Å. At a charge of 0, with one unpaired electron and 81% of the atoms' spin on two O, it has 6 O at 2.12 to 2.16 Å, where Zr had 6 O at 2.06 Å.", "With self-interaction taken out, the study in r²SCAN traps a hole 1.78 eV from the valence-band top, at a charge of 0. Methods can differ by half an eV or more on such a carrier, even on one structure.", "The 4f electrons of Dy are held in the core, so any band edge, level or trapping that they would bring is left out. At a charge of +1, r²SCAN's own state would be stable. It is left out, since this method can't put a further hole's energy on the same footing as the trapped first one's, so the defect may well turn positive.", "HSE06 often makes so wide a gap too narrow, by a few tenths of an eV or, in the widest, by over 2 eV, so levels may lie further from one edge or both than is given, and one just inside the true gap may be missed."]}, "run_times": {"this_property": ["Our DFT code, r²SCAN single point (15 atoms, 4×4×4 k-mesh): 4 s on 4 vCPUs (AMD EPYC).", "Our DFT code, HSE06 single point with band energies (15 atoms, 3×3×3 k-mesh, bands at 1 k-point): 13 s on 16 vCPUs (AMD EPYC).", "Our DFT code, r²SCAN single point with band energies (15 atoms, 5×5×5 k-mesh, bands at 4 k-points): 6 s on 4 vCPUs (AMD EPYC).", "Our DFT code, r²SCAN DFPT Γ-point phonons, permittivity and Born charges with their ground state (15 atoms, 4×4×4 k-mesh, further k-points of its own for the field's response): 17 s on 16 vCPUs (AMD EPYC).", "pydefect, finite-size charge corrections, 24 runs: 2 to 3 s each on 4 vCPUs (AMD EPYC), summing to 57 s.", "Its runs, timed or not, include those on the perfect crystal, and the semilocal search for the defect's structures."]}}